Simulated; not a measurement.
{"formula": "Ba2LaCo2TaO8", "space_group": "P2/m", "property": "magnetic ground state among collinear orders", "method": {"name": "r²SCAN+U (U = 2.3 eV on Co)", "program": "dft", "known_error": "On oxides and halides with a U in our tests, it told rightly whether a magnet has a net moment or is an antiferromagnet in 158 of 184, missed measured ordered moments by 0.3 μB on average, and gave an order to 10 of 11 that really have none."}, "notes": ["The moments are spins alone, and a site's is that within a sphere whose radius is about 0.4 of its atom's shortest bond.", "The values with spin–orbit coupling rest on a further run, with no atom moved and the spins started along c. All the others leave it out.", "In our tests on oxides, the gap in r²SCAN with a U missed measured ones by 0.5 eV on average, and was about as often too wide as too narrow.", "With a U, an order of the d orbitals can distort a crystal far more than it really does."], "caution": "Some of these results are doubtful; see the notes after them.", "values": {"magnetic_order": "antiferromagnetic", "kind_of_order_is_decided_in_this_method": true, "net_moment_μB_per_formula_unit": 0.0, "site_moments_μB": {"Co": [2.46, -2.46]}, "with_spin_orbit": {"sizes_of_spin_moments_μB": {"Co": 2.46}}, "without_it_on_the_same_k_points": {"sizes_of_spin_moments_μB": {"Co": 2.46}}, "list_of_orders": [{"order": "the ground state's order (spins opposed in all of the Co–Co pairs at 3.69 Å, all at 4.03 Å and all at 8.15 Å)", "energy_meV_per_magnetic_atom": -64}, {"order": "spins opposed in all of the Co–Co pairs at 3.69 Å, all at 4.03 Å and none at 8.15 Å", "energy_meV_per_magnetic_atom": -63}, {"order": "spins opposed in none of the Co–Co pairs at 3.69 Å, all at 4.03 Å and all at 8.15 Å", "energy_meV_per_magnetic_atom": -61}, {"order": "spins opposed in none of the Co–Co pairs at 3.69 Å, all at 4.03 Å and none at 8.15 Å", "energy_meV_per_magnetic_atom": -60}, {"order": "parallel spins", "energy_meV_per_magnetic_atom": 0}]}, "structure": {"cell": {"a": 4.033, "b": 4.026, "c": 11.835, "beta": 90.16}, "sites": [["Ba", "2m", 0.0066, 0, 0.3051], ["La", "1a", 0, 0, 0], ["Co", "2n", 0.4934, 0.5, 0.8459], ["Ta", "1h", 0.5, 0.5, 0.5], ["O", "1f", 0, 0.5, 0.5], ["O", "1g", 0.5, 0, 0.5], ["O", "2m", 0.4975, 0, 0.1308], ["O", "2n", 0.0031, 0.5, 0.8679], ["O", "2n", 0.4951, 0.5, 0.3351]], "relaxed_in": "r²SCAN+U (U = 2.3 eV on Co)", "starting_structure": "a calculated one from the Open Quantum Materials Database"}, "ground_state": {"method": "r²SCAN+U", "program": "dft", "energy_above_hull_meV_per_atom": 16}, "notes_on_the_results": {"notes": ["By their coarse meshes of k-points, the list's energies can be several meV off.", "The crystal's structure is within 0.1 Å of space group P4/mmm.", "The crystal's relaxation began in space group P4/mmm with 14 atoms in the primitive cell, and didn't keep that symmetry.", "Spins are opposed in all of the Co–Co pairs at 3.65 Å and in all at 4.03 Å. The spins form (1 1 −2) layers 1.0 to 1.6 Å apart, two up and two down. In the usual tetragonal axes of the undistorted crystal, they are (112) layers. The pairs that O bridges at over 140° are Co–O–Co at 4.03 Å (164 to 165°), all opposed.", "This is the lowest state found from 17 collinear starts. The list's distances and energies, per Co, are from rougher runs with fewer k-points, on the structure relaxed from parallel spins. With the two compared states relaxed and with the full k-points, this state lies 67 meV per Co below parallel spins. The list leaves out further states, from −45 up. In the list, the state at 0 is a metal.", "The electrons with a U may settle in several states, and this is the lowest that a search found in this cell. The orbitals with a U have less symmetry than the starting structure, and the atoms were free to follow."]}}